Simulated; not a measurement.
{"formula": "VFe2Pt", "space_group": "P4/mmm", "property": "magnetic ground state among collinear orders", "method": {"name": "r²SCAN", "program": "dft", "known_error": "On metals of V to Ni other than oxides and halides in our tests, it told rightly whether a magnet has a net moment or is an antiferromagnet in 82 of 96, made strong magnets' net moments 14% too large on average, and gave moments to 13 of 22 that have no magnetic order. Its competing phases and elements may have used any of our builds. Put on one zero, their energies agreed within 0.13 meV per atom in nine of ten, but about one magnetic run in fifty ended in another state."}, "notes": ["The moments are spins alone, and a site's is that within a sphere whose radius is about 0.4 of its atom's shortest bond.", "The values with spin–orbit coupling rest on a further run, with no atom moved and the spins started along c. All the others leave it out.", "Moments that are too large can reverse the polarisation's sign, as they do in iron.", "r²SCAN puts the magnetic metals Cr, Fe and Co too low in energy beside many of their compounds, so one that has been made can seem unstable, most of all where that element is among its competing phases.", "In our tests r²SCAN made most magnetic metals' net moments too large, a few by over half. A weak moment can be several times too large, and even a large one may not be real."], "caution": "Some of these results are doubtful; see the notes after them.", "values": {"magnetic_order": "ferrimagnetic", "kind_of_order_is_decided_in_this_method": true, "net_moment_μB_per_formula_unit": 2.85, "magnetisation_T": 0.63, "site_moments_μB": {"V": -2.03, "Fe": 2.69, "Pt": 0.08}, "spin_polarisation_at_fermi_level_percent": -89, "with_spin_orbit": {"sizes_of_spin_moments_μB": {"V": 2.01, "Fe": 2.68}, "net_spin_moment_μB_per_formula_unit": 2.87}, "without_it_on_the_same_k_points": {"sizes_of_spin_moments_μB": {"V": 2.03, "Fe": 2.69}, "net_spin_moment_μB_per_formula_unit": 2.85}, "list_of_orders": [{"order": "the ground state's order (spins opposed in all of the Fe–V pairs at 2.64 Å, none of the Fe–Fe pairs at 2.66 Å and none at 3.72 Å)", "energy_meV_per_magnetic_atom": 0}, {"order": "spins opposed in 3/4 of the Fe–V pairs at 2.64 Å, half of the Fe–Fe pairs at 2.66 Å and none at 3.72 Å (1.0 μB on V)", "energy_meV_per_magnetic_atom": 181}, {"order": "spins opposed in all of the Fe–Fe pairs at 2.66 Å and none at 3.72 Å (no moment on V)", "energy_meV_per_magnetic_atom": 206}]}, "structure": {"cell": {"a": 3.759, "c": 3.721}, "sites": [["V", "1a", 0, 0, 0], ["Fe", "2e", 0, 0.5, 0.5], ["Pt", "1c", 0.5, 0.5, 0]], "relaxed_in": "r²SCAN", "starting_structure": "a calculated one from the Open Quantum Materials Database"}, "ground_state": {"method": "r²SCAN", "program": "dft", "energy_above_hull_meV_per_atom": 36}, "notes_on_the_results": {"notes": ["By their coarse meshes of k-points, the list's energies can be several meV off.", "The polarisation is averaged over about 0.1 eV, and is negative since it favours the minority spin.", "Spins are opposed in all of the Fe–V pairs at 2.64 Å and in none of the Fe–Fe pairs at 2.66 Å.", "This is the lowest state found from ten collinear starts. The list's distances and energies, per V or Fe atom, are from rougher runs with fewer k-points, on the structure relaxed from parallel spins. Some spins of a parallel start turned over by themselves, so there is no relaxed parallel state to compare with. The list leaves out further states, from +214 up."]}}